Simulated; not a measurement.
{"formula": "Pb3Ti2O7", "space_group": "I4/mmm", "property": "Bader charges", "method": {"name": "r²SCAN, with Bader's analysis of the density", "program": "our DFT code", "known_error": "In our tests on over 100 crystals, our DFT code's and VASP's mean charges of an element differed by 0.01 e in the median, and by about 0.3 e at most, in perchlorates, where our DFT code's match a calculation with all the electrons."}, "notes": ["Sites are numbered by element in the order of the structure's list, and are given only where an element's atoms differ by 0.05 e or more.", "A Bader charge is not an oxidation state: in a salt it's usually smaller, and in an alloy it also counts how the atoms share the space.", "Our own script averages the atoms' charges, and gives any maximum of the density on a bond between two like atoms of a non-metal or metalloid to those atoms.", "The values leave out spin–orbit coupling.", "The remaining notes are on the crystal's structure and ground state.", "The gap in r²SCAN is typically 20 to 30% too narrow, by our tests."], "structure": {"cell": {"a": 3.923, "c": 20.747}, "sites": [["Pb", "2a", 0, 0, 0], ["Pb", "4e", 0, 0, 0.1857], ["Ti", "4e", 0, 0, 0.4034], ["O", "2b", 0, 0, 0.5], ["O", "4e", 0, 0, 0.3096], ["O", "8g", 0, 0.5, 0.0958]], "relaxed_in": "r²SCAN", "starting_structure": "a calculated one from the Alexandria database"}, "values": {"mean_charges_e": {"Pb": 1.41, "Ti": 2.33, "O": -1.27}, "charges_of_unlike_sites_e": {"Pb1": 1.45, "Pb2": 1.39}, "mean_basin_volumes_Å3": {"Pb": 19.8, "Ti": 6.7, "O": 12.4}}, "ground_state": {"method": "r²SCAN", "program": "our DFT code", "energy_above_hull_meV_per_atom": 67, "magnetic_order": "none"}, "run_times": {"this_property": ["Our DFT code, r²SCAN single point with Bader charges (12 atoms, 256 k-points): 11 s on 4 vCPUs (AMD EPYC)."]}}